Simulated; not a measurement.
{"step": "CH3CCHCCH* → CH3CCHC* + CH*", "face": "Ni₂Al₃(10-11)", "about": "Part of a network of reactions for the thermal atomic layer deposition of Ni2Al3 on itself. The slab was cut from the crystal at rev-vdW-DF2's lattice (a = 4.023, c = 4.895 Å), and is 8.5 Å thick, with its lowest 56% of atoms held and Al outermost. In rev-vdW-DF2 it had the lowest surface energy of 27 endings of 9 low-index faces that aren't polar, each in its smallest cell, at chemical potentials midway between those of the film's equilibria with its two neighbouring solids. In rev-vdW-DF2's tests of this slab with Cl, CO and an adatom, a finer k-mesh than the energies' moved an energy of adsorption by up to 0.01 eV (0.9%), a wider cell (where the site was the same) by 0.01 eV (0.9%), and more held layers by 0.04 eV (2.9%), where the percentages are of those energies' mean size.", "method": "Plane-wave PAW DFT in our DFT code. rev-vdW-DF2 made the structures and vibrations, from starts that learned potentials proposed, and r²SCAN+rVV10, optB88-vdW and RPBE are single points on those structures. optB88-vdW is close kin to rev-vdW-DF2, so their agreement shows little, and RPBE has no dispersion, so it binds large fragments too weakly. A star marks what is adsorbed. Each fragment is alone in its cell on a clean face, where a film that grows is crowded and rough. Energies are electronic, with no zero-point energy unless they say so. The slab is Al60Ni30, with its lowest 50 atoms held, in a cell of 1.21 nm² by 25 Å, with a dipole correction. Its k-mesh is 2×2 shifted for structures and 3×3 for energies, which are extrapolated from a Gaussian smearing of 0.2 eV. Each energy had a search for lower electronic states. rev-vdW-DF2's also tested for a magnet, and the other methods have spin only where it found one. Wavenumbers are with the slab held still, so by the reduced mass the stretch of a bond to one of its atoms is too low, by up to about half where that atom is much the lighter. Reactants and products are each at their lowest found, and apart, from runs that aren't among those timed here. Atoms count as bonded within 1.22 times the sum of their covalent radii plus 0.1 Å, and hollows of different stacking aren't told apart.", "search": "The learned potential PET-MAD began 18 scans and 40 guesses with the bonds half made, and refined the lowest, which it also tried at 24 other places. Another learned potential climbed from 32 copies of the lowest tops. DFT tried 3 of the lowest paths, and a lower one may exist. Moves between sites and conformers are taken to be faster than the step. One calculator jumped between all these structures, which is the likely cause of any warning on its trajectory's energy.", "known_errors": ["Against 15 barriers of small molecules on Ru, Rh, Ir and NiAl, derived from measurements (three are those of functionals that match molecular beams, one of them RPBE), the mean absolute error was 0.41 eV (46% of the mean size) in rev-vdW-DF2, 0.50 (55%) in r²SCAN+rVV10, 0.35 (39%) in optB88-vdW and 0.16 (18%) in RPBE. On average rev-vdW-DF2 put the 7 from the gas 0.56 eV (77%) too low, the 5 splittings on the surface 0.29 eV (31%) too low and the 3 recombinations 0.28 eV (22%) too high. In rev-vdW-DF2, 29 differences between them of over 0.2 eV (0.87 on average) were 58% off, and 86% had the right sign. So rev-vdW-DF2 missed our pass mark (0.2 eV and 25%, with differences under 50% off and 85% right in sign). RPBE met it. Trends between faces are barely tested. No measured case had a halogen, a precursor or a large ligand, or was on Mo or a silicide.", "A random 162 steps were searched again on PET-MAD alone, about three times as hard and from another seed. In rev-vdW-DF2 its top was over 0.1 eV lower (about 14% of a typical barrier) in 24, and that much higher in 11. Only 10 of the lower ones were converged saddles that lead to the products, and those were at most 0.5 eV lower.", "As a test of the program alone, VASP made r²SCAN+rVV10 single points on the same structures for 1099 steps of smaller fragments without spin. Its barriers differed from our DFT code's by a mean 0.004 eV (0.6% of their mean size), and by at most 0.03."], "outcome": "The top is a saddle that was converged on DFT's forces, with a negative curvature along its mode. DFT relaxations from its two sides gave the structures before and after it. Those could stop at 0.05 eV/Å, so either may be a shelf and no true minimum.", "top_above_the_reactants_eV": {"rev-vdW-DF2": 1.43, "r²SCAN+rVV10": 1.41, "optB88-vdW": 1.42, "RPBE": 1.5, "range": "0.09 eV, 6% of their mean size (0.02 eV without RPBE)"}, "reaction_energy_eV": {"rev-vdW-DF2": -0.9, "r²SCAN+rVV10": -1.19, "optB88-vdW": -0.96, "RPBE": -1.0, "range": "0.29 eV, 29% of their mean size (0.29 eV without RPBE)", "signs": "agree"}, "rates": {"about": "By transition-state theory, at kT/h over the highest in free energy of the top and the two sides, with no tunnelling, diffusion or count of equivalent paths. Where two fragments meet, a constant is per site, and is to be multiplied by both coverages. The adsorbate's atoms vibrate harmonically on a rigid slab, with imaginary modes and those under 50 cm⁻¹ raised to that, which understates the entropy of what is loosely bound.", "°C": [200, 300, 400], "forward": {"rev-vdW-DF2_zero_point_change_to_the_top_eV": -0.06, "rev-vdW-DF2_prefactor_over_the_top_at_300_°C_per_s": "1.7e+13", "log10_rate_constant_per_s": {"rev-vdW-DF2": [-1.4, 1.2, 3.1], "r²SCAN+rVV10": [-1.2, 1.4, 3.2], "optB88-vdW": [-1.3, 1.3, 3.1], "RPBE": [-2.2, 0.6, 2.5], "range": [1.0, 0.8, 0.7], "range_without_RPBE": [0.2, 0.2, 0.1]}}, "backward": {"rev-vdW-DF2_zero_point_change_to_the_top_eV": -0.03, "rev-vdW-DF2_prefactor_over_the_top_at_300_°C_per_s": "4.9e+12", "log10_rate_constant_per_s": {"rev-vdW-DF2": [-11.8, -7.5, -4.5], "r²SCAN+rVV10": [-14.8, -10.0, -6.6], "optB88-vdW": [-12.4, -8.0, -4.9], "RPBE": [-13.6, -9.0, -5.8], "range": [3.0, 2.5, 2.1], "range_without_RPBE": [3.0, 2.5, 2.1]}}}, "in_rev-vdW-DF2": {"apart": {"CH3CCHCCH*": "C to 2 Al (×3); C to 1 Al", "CH*": "C to 4 Al", "CH3CCHC*": "C to 4 Al; C to 1 Al (×2)"}, "along_the_path": {"before": {"eV_against_the_top_on_the_structures_mesh": -1.26, "parting_C1–C3_Å": 1.49, "bonded": "C to 2 Al (×3); C to 1 Al"}, "top": {"eV_against_the_top_on_the_structures_mesh": 0.0, "parting_C1–C3_Å": 2.3, "bonded": "C to 3 Al; C to 2 Al and 1 Ni; C to 2 Al"}, "after": {"eV_against_the_top_on_the_structures_mesh": -1.32, "parting_C1–C3_Å": 3.01, "bonded": "C to 4 Al; C to 3 Al and 1 Ni; C to 1 Al (×2)"}}, "at_the_top": {"bonds_to_the_slab_Å": {"C1–Al(s)": [2.0, 2.03, 2.1], "C3–Al(s)": [1.94, 1.99], "C3–Ni(s)": [2.2], "C6–Al(s)": [2.11, 2.13]}, "own_bonds_Å": {"C3–C4": 1.42, "C4–C6": 1.41, "C6–C7": 1.52}, "bader_charge_e": -4.02, "bader_charges_e": {"C1": -1.77, "C3": -1.28, "C4": -0.07, "C6": -0.97, "C7": 0.02}, "work_function_eV": {"clean": 3.87, "with_it": 3.74}, "d_band_centre_of_the_bonded_atoms_when_clean_eV": -2.25, "largest_move_of_a_slab_atom_Å": 0.63, "wavenumbers_cm-1": "271i 111 124 160 219 266 290 313 400 453 487 541 595 660 758 863 940 1000 1040 1126 1237 1342 1358 1426 1435 2906 2938 2961 2967 3009", "structure_Å": "C1 0.00 0.00 1.01; H2 0.07 -0.01 2.11; C3 2.29 0.13 0.81; C4 2.98 0.57 1.96; H5 2.48 0.52 2.94; C6 4.31 1.03 1.84; C7 5.10 1.36 3.08; H8 5.24 0.48 3.73; H9 4.62 2.15 3.68; H10 6.11 1.73 2.82; Al(s) -1.52 0.96 0.07; Al(s) 1.08 1.47 -0.03; Al(s) -0.54 -1.61 -0.03; Ni(s) 3.06 0.62 -1.19; Al(s) 2.45 -1.55 -0.14; Al(s) 4.90 -0.23 0.26; Al(s) 4.21 2.37 0.18"}}, "run_times": ["a search for a fragment's poses with the learned potential PET-MAD (100 atoms): 602 s on 16 vCPUs (AMD EPYC).", "a search for a step's saddles with the learned potential PET-MAD (100 atoms): 1,252 s on 16 vCPUs (AMD EPYC).", "rev-vdW-DF2 search for a saddle and its ends in our DFT code, with the learned potential PET-MAD choosing the steps (100 atoms): 2,767 s on 16 vCPUs (Intel Xeon).", "rev-vdW-DF2 relaxation of a slab in our DFT code (90 atoms): 31 s on 16 vCPUs (AMD EPYC).", "rev-vdW-DF2 single point on a slab in our DFT code, with a search for lower electronic states, 3 runs (90 to 100 atoms): 43 to 650 s each on 16 vCPUs (AMD EPYC, Intel Xeon).", "r²SCAN+rVV10 single point on a slab in our DFT code, with a search for lower electronic states, 2 runs (90 to 100 atoms): 135 to 147 s each on 16 vCPUs (AMD EPYC, Intel Xeon).", "optB88-vdW single point on a slab in our DFT code, with a search for lower electronic states, 2 runs (90 to 100 atoms): 32 to 142 s each on 16 vCPUs (AMD EPYC, Intel Xeon).", "RPBE single point on a slab in our DFT code, with a search for lower electronic states, 2 runs (90 to 100 atoms): 42 to 49 s each on 16 vCPUs (AMD EPYC, Intel Xeon).", "searches for saddles and their ends with a learned potential, and not DFT (100 atoms): 20 s on one shared H100.", "rev-vdW-DF2 force constants of an adsorbate by finite differences in our DFT code, 2 runs (100 atoms): 513 to 547 s each on 16 vCPUs (Intel Xeon)."]}